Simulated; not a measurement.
{"formula": "CaZnO2", "space_group": "Pna2_1", "property": "point defect", "of": {"defect": "interstitial Ca"}, "method": {"name": "HSE06 supercell at one k-point, with the atoms held where r²SCAN left them after a search in PBEsol, and corrected for its size", "program": "VASP 6.6.1, with our DFT code for the band gap and the permittivities, and pydefect 0.10.1 for the correction"}, "notes": ["Charges from +2 to 0 were calculated, in a supercell of 64 atoms whose images lie 10.3 Å apart. There, at one mean-value k-point, away from Γ, VASP relaxed six defect structures with PBEsol, and then, with r²SCAN, the best at each charge that the defect held. A relaxation stops, often at its first step in the second functional, once it is predicted to gain under 4 meV more in the first or 8 meV in the second, and that gain is counted. One that runs out of steps may have up to 50 meV left. The size correction (after Kumagai and Oba) uses a static permittivity of 7.2 to 11.1 by axis.", "Only its likeliest places were calculated, so a lower one may have been missed. Only the nearest neighbours are listed, so longer bonds may be left out.", "The remaining notes are on the crystal's structure and ground state.", "The gap in r²SCAN is typically 20 to 30% too narrow, by our tests."], "caution": "Some of these results are doubtful; see the notes after them.", "values": {"host_band_gap_eV": 3.84, "stable_charges": null, "transition_levels": [{"charges": "+2/+1", "above_valence_band_eV": null, "below_conduction_band_eV": null}, {"charges": "+1/0", "above_valence_band_eV": null, "below_conduction_band_eV": null}]}, "structure": {"cell": {"a": 6.136, "b": 7.158, "c": 5.151}, "sites": [["Ca", "4a", 0.1047, 0.1218, 0], ["Zn", "4a", 0.0729, 0.6293, 0.019], ["O", "4a", 0.047, 0.6073, 0.4016], ["O", "4a", 0.1031, 0.1405, 0.4508]], "relaxed_in": "r²SCAN", "starting_structure": "a calculated one from the Alexandria database"}, "ground_state": {"method": "r²SCAN", "program": "our DFT code", "energy_above_hull_meV_per_atom": 91, "magnetic_order": "none"}, "notes_on_the_results": {"notes": ["VASP then ran HSE06 on two of the defect's structures and on the perfect cell, with the atoms held. Those are the states that were stable in r²SCAN or might become so, and the hybrid hasn't tested any other charge. The valence-band top is the perfect cell's highest level, moved by r²SCAN's step from its k-point to the true top, and the gap of 3.8 eV is HSE06's by our DFT code.", "As the Fermi level rises through the gap, the defect's charge seems to go from +2 to +1, then 0. (+2/+1) isn't settled: at a charge of +1, no state was found that holds its electron, but with a calculated band mass of 0.38 free-electron masses that would be bound too tightly for a hydrogen-like model. (+1/0) isn't settled: at a charge of +1, no state was found that holds its electron, but with a calculated band mass of 0.38 free-electron masses that would be bound too tightly for a hydrogen-like model. It isn't known whether the defect can turn negative.", "Counting from the valence-band top, the study from r²SCAN's energies, in the same gap, has (+2/+1) not settled; (+1/0) not settled. Not all of that study's levels are settled.", "At a charge of +2, it has 6 O at 2.26 to 2.40 Å, 2 Zn at 2.62 to 2.74 Å and 2 Ca at 2.73 Å.", "In HSE06 some of the charge is in a band at a charge of +1, so that state is left out.", "These further numbers aren't settled. A state at a charge of +1 isn't counted, since some of the charge is in a band. If it is counted, then by HSE06's own states, at +2 and +1, (+2/+1) lies 0.11 eV below the conduction-band bottom. The energy of so spread an electron depends on the cell. At its one k-point, the perfect crystal's lowest empty level lies 0.74 eV above the conduction-band bottom, and the electron gains up to 0.14 eV by exchange with itself.", "HSE06 often makes so wide a gap too narrow, by a few tenths of an eV or, in the widest, by over 2 eV, so levels may lie further from one edge or both than is given, and one just inside the true gap may be missed.", "The remaining notes are on the crystal's structure and ground state.", "Another structure of this formula, one built by analogy with a form of SrZnO₂, in space group Pnma, lies 57 meV per atom below the crystal."], "on_the_method": {"known_error": "This sort of defect wasn't checked systematically, but donors' levels deeper than 0.1 eV were 0.3 eV from measured ones on average, and anion vacancies' 0.5 eV."}}, "run_times": {"this_property": ["Our DFT code, r²SCAN single point (16 atoms, 48 k-points): 12 s on 4 vCPUs (AMD EPYC).", "Our DFT code, HSE06 single point with band energies (16 atoms, 54 k-points, bands at 1 k-point): 81 s on 16 vCPUs (AMD EPYC).", "Our DFT code, r²SCAN single point with band energies (16 atoms, 96 k-points, bands at 4 k-points): 17 s on 4 vCPUs (AMD EPYC).", "Our DFT code, r²SCAN DFPT Γ-point phonons, permittivity and Born charges with their ground state (16 atoms, 72 k-points, further k-points of its own for the field's response): 51 s on 16 vCPUs (AMD EPYC).", "pydefect, finite-size charge corrections, 7 runs: 2 to 3 s each on 4 vCPUs, summing to 16 s.", "Its runs, timed or not, include those on the perfect crystal, and the semilocal search for the defect's structures."]}}